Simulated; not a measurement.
{"formula": "Sc5Au4In", "space_group": "P4/mmm", "property": "electric field gradients and quadrupole couplings", "method": {"name": "r²SCAN", "program": "dft", "known_error": "These runs use's own PAW data, which differ from the ground state's."}, "notes": ["The gradients are for atoms at rest. Vzz is the tensor's principal value of largest size. A coupling is the size of eQVzz/h, for the isotope's tabulated quadrupole moment Q (Stone, IAEA, INDC(NDS)-0833, 2021). A site's number counts its element's sites in the structure's order.", "Spin–orbit coupling is left out, which can move the gradients at and beside Au and In. In our tests it moved some heavy elements' by next to nothing, and Bi's in Bi₂Se₃ by over half."], "caution": "Some of these results are doubtful; see the notes after them.", "structure": {"cell": {"a": 3.379, "c": 17.515}, "sites": [["Sc", "1a", 0, 0, 0], ["Sc", "2g", 0, 0, 0.1938], ["Sc", "2g", 0, 0, 0.3867], ["Au", "2h", 0.5, 0.5, 0.0961], ["Au", "2h", 0.5, 0.5, 0.2922], ["In", "1d", 0.5, 0.5, 0.5]], "relaxed_in": "r²SCAN", "starting_structure": "a calculated one from the Alexandria database"}, "values": {"sites": {"Sc1": {"Vzz_1e21_V_per_m2": 0.28, "asymmetry": 0.0, "isotope": "45Sc", "quadrupole_coupling_size_MHz": 1.47, "highest_NQR_line_MHz": 0.315}, "Sc2": {"Vzz_1e21_V_per_m2": -0.15, "asymmetry": 0.0, "isotope": "45Sc", "quadrupole_coupling_size_MHz": 0.811, "highest_NQR_line_MHz": 0.174}, "Sc3": {"Vzz_1e21_V_per_m2": 0.57, "asymmetry": 0.0, "isotope": "45Sc", "quadrupole_coupling_size_MHz": 3.04, "highest_NQR_line_MHz": 0.652}, "Au1": {"Vzz_1e21_V_per_m2": -1.89, "asymmetry": 0.0, "Vzz_axis": "along c", "isotope": "197Au", "quadrupole_coupling_size_MHz": 24.9, "highest_NQR_line_MHz": 12.5}, "Au2": {"Vzz_1e21_V_per_m2": 2.5, "asymmetry": 0.0, "Vzz_axis": "along c", "isotope": "197Au", "quadrupole_coupling_size_MHz": 33.0, "highest_NQR_line_MHz": 16.5}, "In": {"Vzz_1e21_V_per_m2": -6.08, "asymmetry": 0.0, "isotope": "115In", "quadrupole_coupling_size_MHz": 114, "highest_NQR_line_MHz": 18.9}}}, "ground_state": {"method": "r²SCAN", "program": "dft", "energy_above_hull_meV_per_atom": 13, "magnetic_order": "none"}, "notes_on_the_results": {"notes": ["By Löwdin's projections in the DFT code, Au1's d orbitals hold 9.60 electrons, and dxy + dx²−y² − (dxz + dyz)/2 − dz² is 0.00, with z along the axis of Vzz; Au2's d orbitals hold 9.60 electrons, and dxy + dx²−y² − (dxz + dyz)/2 − dz² is −0.01, with z along the axis of Vzz. These counts move charge from anions to cations, so they compare only between sites with like neighbours, and to about 0.03 electron. A positive imbalance makes Vzz more positive, but uneven p orbitals, which aren't counted, often outweigh it.", "The gradient at Au1 and Au2 is less sure than the known error says. Those of linear gold(I) were 11 to 38% too small, and those of square-planar gold(III) up to 1.9 mm/s off, most of all where the measured one is near zero.", "At Sc1, Sc2, Sc3 and In, a coarser mesh of k-points may change the gradient by up to a quarter, or by 0.04 × 10²¹ V/m² where it is small."]}, "run_times": {"this_property": ["r²SCAN single point with electric field gradients (10 atoms, 1,944 k-points): 88 s on 4 vCPUs (Intel Xeon).", "r²SCAN single point with electric field gradients on a coarser k-mesh as a check (10 atoms, 1,014 k-points): 56 s on 4 vCPUs (Intel Xeon).", "r²SCAN single point (10 atoms, 484 k-points): 25 s on 4 vCPUs (AMD EPYC).", "Together these used 11 vCPU-minutes."]}}